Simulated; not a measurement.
{"formula": "CdSnBi2", "space_group": "I-42d", "property": "relaxed structure and formation energy", "method": {"name": "r²SCAN+rVV10", "program": "dft", "known_error": "On compounds with a large volume per atom in our tests, it missed measured formation enthalpies by 0.06 eV per atom and volumes by 1.7% on average. Its competing phases and elements may have used one too. Put on one zero, their energies agreed within 0.13 meV per atom in nine of ten, but about one magnetic run in fifty ended in another state."}, "notes": ["A learned potential took the relaxation's first steps, and DFT finished it. No distortion of lower symmetry was looked for, except any that an order of spins or orbitals brings, so the crystal may be unstable against one.", "The hull is built from a list of measured and predicted phases of these elements, in the same method. Most of those were relaxed by a learned potential and then loosely by DFT, which in a few left the potential's cell as it was.", "Without spin–orbit coupling, which lowers free atoms of Tl, Pb, Bi and Po, the cohesive energy is too high.", "The formation energy is relative to hcp Cd, grey Sn and rhombohedral Bi.", "Our list of phases has no other structure of this formula, so none was compared."], "caution": "Some of these results are doubtful; see the notes after them.", "values": {"formation_energy_eV_per_atom": 0.082, "energy_above_hull_meV_per_atom": 82, "cohesive_energy_eV_per_atom": 2.39, "band_gap_eV": 0.0, "states_at_fermi_level_per_eV_per_atom": 0.04, "unenhanced_sommerfeld_coefficient_mJ_per_K2_per_mol_of_atoms": 0.1, "density_g_per_cm3": 7.18, "volume_Å3_per_atom": 37.52, "magnetic_order": "none", "formation_energy_with_spin_orbit_eV_per_atom": 0.084, "band_gap_with_spin_orbit_eV": 0.0, "states_at_fermi_level_with_spin_orbit_per_eV_per_atom": 0.13, "dimensions_of_bonding": 3, "is_polar": false, "nearest_neighbours_Å": {"Cd–Bi": 2.88, "Sn–Bi": 2.92}, "neighbours": {"Cd": "4 Bi at 2.88 Å [tetrahedron]", "Sn": "4 Bi at 2.92 Å [tetrahedron]", "Bi": "2 Cd at 2.88 Å and 2 Sn at 2.92 Å"}, "lowest_mixture_of_other_formulas": [{"formula": "Bi", "share_of_atoms": 0.5}, {"formula": "Cd", "share_of_atoms": 0.25}, {"formula": "Sn", "share_of_atoms": 0.25}], "energy_above_that_mixture_meV_per_atom": 82}, "structure": {"cell": {"a": 6.724, "c": 13.279}, "sites": [["Cd", "4a", 0, 0, 0], ["Sn", "4b", 0, 0, 0.5], ["Bi", "8d", 0.2459, 0.25, 0.125]], "relaxed_in": "r²SCAN+rVV10", "before_relaxation": {"source": "a calculated one from the Alexandria database", "space_group": "I-42d", "cell": {"a": 6.85, "c": 13.528}, "sites": [["Cd", "4a", 0, 0, 0], ["Sn", "4b", 0, 0, 0.5], ["Bi", "8d", 0.2464, 0.25, 0.125]]}}, "notes_on_the_results": {"notes": ["The values with spin–orbit coupling rest on a further run, with no atom moved. All the others leave it out. The coupling's change in the states at the Fermi level is only rough, above all near a band's edge, since its tetrahedra aren't corrected for the bands' curvature. The states vary steeply with energy near the Fermi level, so their average can be far from the density at that level itself.", "The states at the Fermi level are averaged over about 0.1 eV. Its bands overlap so little that this average may be what gives it most of them, so they and the Sommerfeld coefficient are only rough.", "The relaxed crystal is itself among the listed phases, one built by analogy with a form of CdSnSb₂.", "No moments survive from a start with parallel spins.", "It has no gap, as the valence and conduction bands overlap, by at least 0.06 eV.", "With spin–orbit coupling it has no gap, as the valence and conduction bands overlap by at least 0.56 eV. Without it there is none, as they overlap by at least 0.06 eV. The two overlaps come from different k-points, so a change in them needn't all be the coupling's.", "Its bands, in r²SCAN+rVV10, touch or overlap only slightly, and that functional can close a real gap."]}, "run_times": {"relaxation_and_ground_state": ["The learned potential PET-MAD, first guess at the structure, which DFT may not use (8 atoms): 14 s on 4 vCPUs (AMD EPYC).", "r²SCAN+rVV10 single point, 4 runs (8 atoms): from 13 s (147 k-points, light settings) to 19 s (147 k-points, spin-polarised, light settings) on 4 vCPUs (AMD EPYC), summing to 64 s.", "r²SCAN+rVV10 relaxation, 2 runs (8 atoms): 15 s (147 k-points, 6 steps) and 17 s (288 k-points, 4 steps) on 16 vCPUs (AMD EPYC).", "r²SCAN+rVV10 single point with band energies, 2 runs (8 atoms, 147 k-points): 16 s (bands at 90 k-points) and 38 s (bands at 308 k-points) on 16 vCPUs (AMD EPYC).", "r²SCAN+rVV10 single point with band energies, 2 runs (8 atoms, 147 k-points): 27 s (bands at 25 k-points) and 28 s (bands at 36 k-points) on 4 vCPUs (AMD EPYC).", "r²SCAN+rVV10 single point with density of states (8 atoms, 75 k-points, 600-point k-mesh for the density of states): 14 s on 16 vCPUs (AMD EPYC).", "r²SCAN+rVV10+SOC single point with density of states (8 atoms, 75 k-points, 600-point k-mesh for the density of states): 32 s on 16 vCPUs (AMD EPYC).", "r²SCAN+rVV10+SOC single point with band energies (8 atoms, 75 k-points, bands at 12 k-points): 18 s on 16 vCPUs (AMD EPYC).", "Together these used 49 vCPU-minutes."]}}